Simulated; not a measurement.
{"material": "Ni(111) on C(110) (diamond structure)", "family": "metal films on covalent crystals", "design": {"metal": "Ni(111)", "substrate": "diamond(110)"}, "interface": "Ni(111) on C(110) (diamond structure)", "metal_structure": "fcc", "model": "A clean film on a clean face, at 0 K. It is strained to a common cell with at least six of its atoms to a layer, and never to a smaller one or a multiple of that, even where the two lattices match, so it usually meets the face at many different sites. The work of adhesion is the work to part them, or twice the metal's surface energy if that is less. The contact angle follows from it by the Young–Dupré equation.", "method": "r²SCAN+rVV10 with PAW at 450 eV, in the DFT code. The learned potential PET-MAD searched for the face's reconstruction and the film's placing, and DFT relaxed the lowest that it found, with the ceramic's lower half held and the film's outer layers rigid. There is no dipole correction. Each material's crystal and surface energy, and an insulator's band edges, were calculated once beforehand, and aren't among this design's timed runs.", "check_against_measurements": {"summary": "This method failed its check. The work of adhesion was compared with published wetting, mostly read at second hand. Nearly all is of liquid drops, whose works were divided by 0.78, the median ratio of the liquids' measured tensions to the calculated surface energies. On 27 pairs, changes were 0.65 J/m² off, where 0.45 was allowed and predicting none gives 0.61, and the values were 0.7 J/m² too high on average, perhaps because the measured faces were oxidised. Changes of metal on one crystal were 0.44 off, against 0.70, and changes of crystal 0.92, against 0.36. The angle was not scored, and the height and the barrier are unchecked. Only six of the listed crystals were compared, and no film of Sb, Bi or a compound.", "properties": {}}, "known_limit": "The work to part is the strained film's, while the metal's surface energy is the unstrained one. The contact angle, the cap on the work of adhesion and any interface energy therefore mix the two, and may be biased where the strain changes the film's area by over 5%, as it does in this cell. The size of that bias wasn't calculated.", "warnings": ["The pair was screened for reactions by a potential with no spin, which can miss this metal's."], "work_of_adhesion_J_per_m2": 4.94, "work_to_part_J_per_m2": 5.06, "work_to_part_before_sides_relax_J_per_m2": 5.93, "work_to_part_by_PET_MAD_J_per_m2": 4.58, "given_back_as_sides_relax_J_per_m2": {"film": 0.11, "ceramic": 0.76}, "contact_angle_degrees": 0, "metal_surface_energy_J_per_m2": 2.47, "ceramic_surface_energy_mean_of_both_faces_J_per_m2": 5.98, "first_layer_above_highest_ceramic_atom_angstrom": 1.78, "first_layer_to_nearest_ceramic_atom": {"Ni–C": {"least_angstrom": 1.91, "mean_angstrom": 1.95, "film_atoms": 11, "film_atoms_near_the_least": 11, "near_means_within_angstrom": 0.35}}, "in_the_top_angstrom_of_a_cell_of_the_bare_face": "4 C", "area_angstrom2": 53.7, "film_principal_strains": [0.0004, -0.0619], "angle_as_laid_between_film_shortest_in_plane_bond_and_face_shortest_repeat_degrees": 22.0, "k_mesh": [4, 3, 1], "electron_barrier_with_HSE06_edges_eV": 4.11, "ceramic_HSE06_gap_on_its_mesh_eV": 5.34, "barrier_range_over_the_middle_atoms_eV": 0.11, "barrier_definition": "The bulk's HSE06 conduction edge, lined up on the electrostatic potential at the slab's middle atoms, less the slab's r²SCAN+rVV10 Fermi level. The range is the span of those atoms' line-ups. That span is between single sites of a thin, relaxed slab, and isn't the mean's error. In 173 test designs the innermost atoms alone moved the mean by at most about 0.25 eV.", "bulk_HSE06_and_r2SCAN_edges_seconds_on_16_CPUs": 7, "structure_relaxed_by_PET_MAD": {"cell_angstrom": [[5.032, 3.558, 0.0], [-5.032, 7.116, 0.0], [0.0, 0.0, 26.254]], "elements": ["C", "C", "C", "C", "C", "C", "C", "C", "C", "C", "C", "C", "C", "C", "C", "C", "C", "C", "C", "C", "C", "C", "C", "C", "C", "C", "C", "C", "C", "C", "C", "C", "C", "C", "C", "C", "C", "C", "C", "C", "C", "C", "C", "C", "C", "C", "C", "C", "C", "C", "C", "C", "C", "C", "C", "C", "C", "C", "C", "C", "C", "C", "C", "C", "C", "C", "C", "C", "C", "C", "C", "C", "C", "C", "C", "C", "C", "C", "C", "C", "C", "C", "C", "C", "Ni", "Ni", "Ni", "Ni", "Ni", "Ni", "Ni", "Ni", "Ni", "Ni", "Ni", "Ni", "Ni", "Ni", "Ni", "Ni", "Ni", "Ni", "Ni", "Ni", "Ni", "Ni", "Ni", "Ni", "Ni", "Ni", "Ni", "Ni", "Ni", "Ni", "Ni", "Ni", "Ni", "Ni", "Ni", "Ni", "Ni", "Ni", "Ni", "Ni", "Ni", "Ni", "Ni", "Ni"], "positions_angstrom": [[3.774, 2.775, 5.503], [-1.258, 2.775, 5.503], [-1.258, 6.333, 5.503], [1.258, 2.775, 5.503], [1.258, 6.333, 5.503], [-3.774, 6.333, 5.503], [-2.516, 7.011, 5.5], [2.516, 3.453, 5.5], [2.516, 7.011, 5.5], [0.0, 10.569, 5.5], [0.0, 3.453, 5.5], [0.0, 7.011, 5.5], [0.0, 0.923, 6.558], [0.0, 4.481, 6.558], [0.0, 8.039, 6.558], [-2.516, 8.039, 6.558], [2.516, 4.481, 6.558], [-2.516, 4.481, 6.558], [-1.258, 8.861, 6.558], [3.774, 5.303, 6.558], [-1.258, 5.303, 6.558], [1.258, 1.745, 6.558], [1.258, 5.303, 6.558], [1.258, 8.861, 6.558], [3.774, 2.672, 7.852], [-1.258, 2.672, 7.852], [-1.258, 6.23, 7.852], [1.258, 2.672, 7.852], [1.258, 6.23, 7.852], [-3.774, 6.23, 7.852], [-2.516, 7.113, 7.852], [2.516, 3.555, 7.852], [2.516, 7.113, 7.852], [0.0, 10.671, 7.852], [0.0, 3.555, 7.852], [0.0, 7.113, 7.852], [-0.0, 0.89, 9.108], [-0.0, 4.448, 9.108], [0.0, 8.006, 9.108], [-2.516, 8.006, 9.108], [2.516, 4.448, 9.108], [-2.516, 4.448, 9.108], [1.258, 1.779, 9.108], [1.258, 5.337, 9.108], [-3.774, 5.337, 9.108], [-1.258, 8.895, 9.108], [-1.258, 1.779, 9.108], [-1.258, 5.337, 9.108], [3.776, 2.67, 10.371], [-1.255, 2.673, 10.367], [-1.264, 6.226, 10.368], [1.263, 2.673, 10.37], [1.256, 6.229, 10.366], [-3.776, 6.226, 10.37], [-2.518, 7.115, 10.37], [2.522, 3.559, 10.367], [2.513, 7.112, 10.366], [0.003, 10.675, 10.37], [0.002, 3.555, 10.365], [-0.005, 7.112, 10.369], [0.01, 0.914, 11.638], [-0.001, 4.466, 11.62], [-0.009, 8.009, 11.645], [-2.516, 8.021, 11.644], [2.526, 4.474, 11.628], [-2.53, 4.453, 11.639], [1.268, 1.775, 11.645], [1.259, 5.319, 11.62], [1.249, 8.87, 11.637], [-1.258, 8.88, 11.644], [3.788, 5.332, 11.639], [-1.268, 5.312, 11.628], [3.785, 2.726, 12.836], [-1.248, 2.736, 12.832], [-1.283, 6.233, 12.847], [1.28, 2.746, 12.832], [1.232, 6.227, 12.858], [-3.783, 6.254, 12.84], [-2.526, 7.057, 12.834], [2.541, 3.552, 12.845], [2.506, 7.047, 12.829], [0.01, 10.644, 12.837], [0.025, 3.559, 12.856], [-0.022, 7.038, 12.828], [-2.152, 11.6, 14.563], [1.521, 13.218, 14.714], [0.147, 11.318, 14.642], [-3.004, 14.003, 14.684], [-4.393, 12.004, 14.386], [-0.753, 13.569, 14.685], [-3.906, 16.254, 14.646], [-5.28, 14.358, 14.711], [-1.604, 15.967, 14.564], [-6.233, 16.511, 14.692], [-2.559, 18.18, 14.691], [-0.88, 12.27, 16.708], [-2.248, 10.332, 16.731], [1.408, 11.938, 16.749], [-1.781, 14.555, 16.711], [-3.158, 12.596, 16.667], [0.5, 14.234, 16.694], [-2.688, 16.796, 16.728], [-4.064, 14.868, 16.744], [-0.398, 16.474, 16.69], [-4.985, 17.118, 16.739], [-6.359, 15.18, 16.758], [0.396, 12.86, 18.752], [-0.976, 10.919, 18.752], [-2.349, 8.978, 18.752], [-0.519, 15.124, 18.752], [-1.891, 13.183, 18.752], [-3.264, 11.243, 18.752], [-1.434, 17.388, 18.752], [-2.806, 15.448, 18.752], [-4.178, 13.507, 18.752], [-3.721, 17.712, 18.752], [-5.093, 15.771, 18.752], [-2.044, 11.782, 20.754], [1.616, 13.399, 20.754], [0.244, 11.458, 20.754], [-2.959, 14.046, 20.754], [-4.331, 12.105, 20.754], [-0.671, 13.723, 20.754], [-3.874, 16.31, 20.754], [-5.246, 14.37, 20.754], [-1.586, 15.987, 20.754], [-6.161, 16.634, 20.754], [-2.501, 18.251, 20.754]]}, "structure_relaxed_by_DFT": {"cell_angstrom": [[5.032, 3.558, 0.0], [-5.032, 7.116, 0.0], [0.0, 0.0, 26.254]], "elements": ["C", "C", "C", "C", "C", "C", "C", "C", "C", "C", "C", "C", "C", "C", "C", "C", "C", "C", "C", "C", "C", "C", "C", "C", "C", "C", "C", "C", "C", "C", "C", "C", "C", "C", "C", "C", "C", "C", "C", "C", "C", "C", "C", "C", "C", "C", "C", "C", "C", "C", "C", "C", "C", "C", "C", "C", "C", "C", "C", "C", "C", "C", "C", "C", "C", "C", "C", "C", "C", "C", "C", "C", "C", "C", "C", "C", "C", "C", "C", "C", "C", "C", "C", "C", "Ni", "Ni", "Ni", "Ni", "Ni", "Ni", "Ni", "Ni", "Ni", "Ni", "Ni", "Ni", "Ni", "Ni", "Ni", "Ni", "Ni", "Ni", "Ni", "Ni", "Ni", "Ni", "Ni", "Ni", "Ni", "Ni", "Ni", "Ni", "Ni", "Ni", "Ni", "Ni", "Ni", "Ni", "Ni", "Ni", "Ni", "Ni", "Ni", "Ni", "Ni", "Ni", "Ni", "Ni"], "positions_angstrom": [[3.774, 2.775, 5.503], [-1.258, 2.775, 5.503], [-1.258, 6.333, 5.503], [1.258, 2.775, 5.503], [1.258, 6.333, 5.503], [-3.774, 6.333, 5.503], [-2.516, 7.011, 5.5], [2.516, 3.453, 5.5], [2.516, 7.011, 5.5], [0.0, 10.569, 5.5], [0.0, 3.453, 5.5], [0.0, 7.011, 5.5], [0.0, 0.923, 6.558], [0.0, 4.481, 6.558], [0.0, 8.039, 6.558], [-2.516, 8.039, 6.558], [2.516, 4.481, 6.558], [-2.516, 4.481, 6.558], [-1.258, 8.861, 6.558], [3.774, 5.303, 6.558], [-1.258, 5.303, 6.558], [1.258, 1.745, 6.558], [1.258, 5.303, 6.558], [1.258, 8.861, 6.558], [3.774, 2.672, 7.852], [-1.258, 2.672, 7.852], [-1.258, 6.23, 7.852], [1.258, 2.672, 7.852], [1.258, 6.23, 7.852], [-3.774, 6.23, 7.852], [-2.516, 7.113, 7.852], [2.516, 3.555, 7.852], [2.516, 7.113, 7.852], [0.0, 10.671, 7.852], [0.0, 3.555, 7.852], [0.0, 7.113, 7.852], [0.0, 0.89, 9.108], [0.0, 4.448, 9.108], [0.0, 8.006, 9.108], [-2.516, 8.006, 9.108], [2.516, 4.448, 9.108], [-2.516, 4.448, 9.108], [1.258, 1.779, 9.108], [1.258, 5.337, 9.108], [-3.774, 5.337, 9.108], [-1.258, 8.895, 9.108], [-1.258, 1.779, 9.108], [-1.258, 5.337, 9.108], [3.776, 2.67, 10.371], [-1.255, 2.673, 10.366], [-1.262, 6.226, 10.368], [1.262, 2.673, 10.368], [1.258, 6.228, 10.364], [-3.776, 6.226, 10.371], [-2.518, 7.114, 10.371], [2.521, 3.558, 10.368], [2.514, 7.111, 10.366], [0.002, 10.674, 10.371], [0.001, 3.556, 10.365], [-0.004, 7.111, 10.368], [0.009, 0.915, 11.634], [-0.002, 4.464, 11.615], [-0.008, 8.01, 11.64], [-2.515, 8.022, 11.64], [2.525, 4.474, 11.622], [-2.528, 4.453, 11.634], [1.267, 1.773, 11.64], [1.26, 5.319, 11.614], [1.25, 8.868, 11.635], [-1.257, 8.878, 11.64], [3.786, 5.33, 11.634], [-1.266, 5.31, 11.623], [3.786, 2.723, 12.812], [-1.25, 2.728, 12.809], [-1.281, 6.235, 12.832], [1.279, 2.74, 12.803], [1.233, 6.229, 12.835], [-3.782, 6.256, 12.82], [-2.525, 7.062, 12.812], [2.54, 3.549, 12.832], [2.508, 7.053, 12.808], [0.01, 10.644, 12.82], [0.026, 3.553, 12.835], [-0.02, 7.043, 12.803], [-2.127, 11.635, 14.543], [1.542, 13.237, 14.686], [0.163, 11.339, 14.625], [-3.012, 14.002, 14.665], [-4.384, 12.012, 14.395], [-0.743, 13.594, 14.664], [-3.913, 16.242, 14.626], [-5.293, 14.351, 14.683], [-1.614, 15.945, 14.542], [-6.221, 16.513, 14.671], [-2.564, 18.185, 14.671], [-0.868, 12.279, 16.676], [-2.232, 10.344, 16.699], [1.42, 11.95, 16.714], [-1.775, 14.555, 16.688], [-3.152, 12.598, 16.645], [0.511, 14.238, 16.669], [-2.676, 16.8, 16.698], [-4.059, 14.871, 16.712], [-0.393, 16.478, 16.661], [-4.97, 17.126, 16.711], [-6.352, 15.188, 16.725], [0.387, 12.852, 18.725], [-0.986, 10.911, 18.725], [-2.358, 8.97, 18.725], [-0.528, 15.116, 18.725], [-1.9, 13.175, 18.725], [-3.273, 11.234, 18.725], [-1.443, 17.38, 18.725], [-2.815, 15.439, 18.725], [-4.188, 13.498, 18.725], [-3.73, 17.703, 18.725], [-5.103, 15.763, 18.725], [-2.053, 11.773, 20.726], [1.607, 13.391, 20.726], [0.234, 11.45, 20.726], [-2.968, 14.038, 20.726], [-4.34, 12.097, 20.726], [-0.681, 13.714, 20.726], [-3.883, 16.302, 20.726], [-5.255, 14.361, 20.726], [-1.596, 15.978, 20.726], [-6.17, 16.625, 20.726], [-2.51, 18.242, 20.726]]}, "work_of_adhesion_is_capped": "The calculated work to part is larger than the metal's own work of cohesion, so the work of adhesion is the latter. The work to part is the interface's, and a margin of under about 0.1 J/m² doesn't settle which would break first.", "run_times": ["search of a film's placings with PET-MAD (128 atoms): 109 s on 16 vCPUs (AMD EPYC).", "r²SCAN+rVV10 relaxation of a slab (128 atoms): 277 s on 60 vCPUs (AMD EPYC).", "r²SCAN+rVV10 relaxation of a slab, 4 runs (44 to 84 atoms): 39 to 423 s each on 16 vCPUs (AMD EPYC, Intel Xeon).", "r²SCAN+rVV10 levels of a slab (128 atoms): 121 s on 60 vCPUs (Intel Xeon)."]}